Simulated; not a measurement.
{"material": "amorphous Al₀.₉Ti₀.₁O₁.₅₅ on 4H-SiC", "family": "amorphous insulators on GaN and silicon carbide", "design": {"channel": "4H-SiC", "host": "Al", "guest": "Ti", "share": 0.1, "nitrogen": 0}, "what": "one periodic stack of amorphous Al₀.₉Ti₀.₁O₁.₅₅ and 4H-SiC(0001), with two interfaces", "formula": "Al40Ti4C120H24O80Si120", "method": "Quenched from the melt with the learned potential PET-MAD, and partly relaxed in r²SCAN with the channel's inner planes held. The barriers use this stack's line-up, HSE06 edges for the channel, and dielectric-dependent PBE0 edges for the vibrating glass. The channel is two mirrored halves, whose backs are capped with hydrogen and face each other across a gap.", "check_against_measurements": {"summary": "Barriers for holes were compared with 18 photoemission values from three groups, mostly of simple oxides on GaN. A change of insulator within one group's values was 0.63 eV off, against 1.03 eV for predicting no change, but among the metal oxides alone it was hardly better than predicting no change. Barriers for electrons failed the same check (1.6 eV off, no better than no change), and oxynitrides, the interface's own dipole and the other properties are unchecked.", "properties": {"barrier for holes": {"bar": "missed, with an error in a change of 0.63 eV, where 0.5 was allowed and predicting no change gives 1.03", "least_change_taken_as_resolved": "0.65 eV"}}, "failed": {"barrier for electrons": "an error in a change of 1.63 eV, against a bar of 0.50 and 1.60 for predicting no change"}}, "known_limit": "Against 12 measured cases on GaN and SiC, ten of this method's conduction edges were within about 0.8 eV, as often high as low. MgO's was about 3 eV too low, and that of an oxide of Al and Ti 1.5 eV too high. So a change in the barrier for electrons between insulators was no better than predicting none.", "caveats": ["By our own rule, a cell is partly crystallised if its cations' strongest Bragg peak is over half a perfect crystal's. Glassy ones have 0.15 to 0.4 of it, and some lie between.", "The hybrid's gaps of these glasses can miss those of real films by about 2 eV either way. Silica's is 9.9 eV against a measured 8.9 (Afanas'ev and Stesmans, 2000), and MgO's barriers on GaN are 2.3 eV for holes and 0.1 for electrons, against a measured 1.2 and 2.8 (Supardan and colleagues, 2019)."], "why_null": "On GaN, this method put the conduction edge about 3 eV too low for MgO, and 1.5 eV too high for an oxide of Al and Ti, so it gives no barrier for electrons for insulators like those.", "against_photoemission": "This very pair wasn't compared. In the check's Al₂O₃ on 4H-SiC, the insulator's conduction edge over the channel's valence edge is 0.82 eV below one group's measured value, and the barrier for holes is 0.71 eV above one group's measured value. This design may miss by another amount.", "quench_ps": 13.8, "partly_crystallised": false, "strongest_bragg_peak_of_the_cations": 0.219, "barriers_ev": {"electrons": null, "holes": 2.897}, "r2scan_gap_at_one_k_point_ev": 2.238, "largest_force_left_ev_angstrom": 0.136, "structure_from_learned_potential": {"lattice_angstrom": [[9.228, 5.328, 0.0], [-9.228, 5.328, 0.0], [0.0, 0.0, 44.94]], "sites_fractional": [["Si", 0.9983, 0.5094, 0.6107], ["Si", 0.1673, 0.837, 0.6086], ["Si", 0.9961, 0.0064, 0.6122], ["Si", 0.163, 0.34, 0.6098], ["Si", 0.33, 0.6695, 0.6094], ["Si", 0.3275, 0.1661, 0.6092], ["Si", 0.4923, 0.4997, 0.6103], ["Si", 0.6665, 0.8381, 0.6121], ["Si", 0.4993, 0.0037, 0.6096], ["Si", 0.666, 0.3368, 0.6086], ["Si", 0.8294, 0.6712, 0.6106], ["Si", 0.83, 0.1693, 0.6092], ["C", 0.1647, 0.6697, 0.5953], ["C", 0.3333, 0.002, 0.5948], ["C", 0.1617, 0.1709, 0.5967], ["C", 0.329, 0.5027, 0.5951], ["C", 0.4997, 0.8361, 0.5968], ["C", 0.497, 0.3347, 0.5962], ["C", 0.6626, 0.6697, 0.5972], ["C", 0.8312, 0.0022, 0.596], ["C", 0.6647, 0.1688, 0.5954], ["C", 0.8319, 0.5056, 0.5957], ["C", 0.9987, 0.8393, 0.5974], ["C", 0.9961, 0.3391, 0.5966], ["Si", 0.1662, 0.6667, 0.5536], ["Si", 0.3336, 0.0002, 0.5534], ["Si", 0.1652, 0.1671, 0.5542], ["Si", 0.3325, 0.5002, 0.5536], ["Si", 0.5003, 0.8337, 0.5542], ["Si", 0.4994, 0.3336, 0.554], ["Si", 0.6658, 0.6674, 0.5545], ["Si", 0.833, 0.9999, 0.5542], ["Si", 0.6662, 0.1667, 0.5536], ["Si", 0.8334, 0.5012, 0.5538], ["Si", 0.9996, 0.8349, 0.5545], ["Si", 0.9994, 0.3346, 0.5541], ["C", 0.1667, 0.5, 0.5399], ["C", 0.3333, 0.8333, 0.5399], ["C", 0.1667, 1.0, 0.5399], ["C", 0.3333, 0.3333, 0.5399], ["C", 0.5, 0.6667, 0.5399], ["C", 0.5, 0.1667, 0.5399], ["C", 0.6667, 0.5, 0.5399], ["C", 0.8333, 0.8333, 0.5399], ["C", 0.6667, 1.0, 0.5399], ["C", 0.8333, 0.3333, 0.5399], ["C", 0.0, 0.6667, 0.5399], ["C", 0.0, 0.1667, 0.5399], ["Si", 0.1667, 0.5, 0.4977], ["Si", 0.3333, 0.8333, 0.4977], ["Si", 0.1667, 1.0, 0.4977], ["Si", 0.3333, 0.3333, 0.4977], ["Si", 0.5, 0.6667, 0.4977], ["Si", 0.5, 0.1667, 0.4977], ["Si", 0.6667, 0.5, 0.4977], ["Si", 0.8333, 0.8333, 0.4977], ["Si", 0.6667, 1.0, 0.4977], ["Si", 0.8333, 0.3333, 0.4977], ["Si", 0.0, 0.6667, 0.4977], ["Si", 0.0, 0.1667, 0.4977], ["C", 0.1667, 0.6667, 0.4837], ["C", 0.3333, 0.0, 0.4837], ["C", 0.1667, 0.1667, 0.4837], ["C", 0.3333, 0.5, 0.4837], ["C", 0.5, 0.8333, 0.4837], ["C", 0.5, 0.3333, 0.4837], ["C", 0.6667, 0.6667, 0.4837], ["C", 0.8333, 0.0, 0.4837], ["C", 0.6667, 0.1667, 0.4837], ["C", 0.8333, 0.5, 0.4837], ["C", 0.0, 0.8333, 0.4837], ["C", 0.0, 0.3333, 0.4837], ["Si", 0.1667, 0.6667, 0.4417], ["Si", 0.3333, 0.0, 0.4417], ["Si", 0.1667, 0.1667, 0.4417], ["Si", 0.3333, 0.5, 0.4417], ["Si", 0.5, 0.8333, 0.4417], ["Si", 0.5, 0.3333, 0.4417], ["Si", 0.6667, 0.6667, 0.4417], ["Si", 0.8333, 0.0, 0.4417], ["Si", 0.6667, 0.1667, 0.4417], ["Si", 0.8333, 0.5, 0.4417], ["Si", 0.0, 0.8333, 0.4417], ["Si", 0.0, 0.3333, 0.4417], ["C", 1.0, 0.5, 0.4278], ["C", 0.1667, 0.8333, 0.4278], ["C", 0.0, 0.0, 0.4278], ["C", 0.1667, 0.3333, 0.4278], ["C", 0.3333, 0.6667, 0.4278], ["C", 0.3333, 0.1667, 0.4278], ["C", 0.5, 0.5, 0.4278], ["C", 0.6667, 0.8333, 0.4278], ["C", 0.5, 1.0, 0.4278], ["C", 0.6667, 0.3333, 0.4278], ["C", 0.8333, 0.6667, 0.4278], ["C", 0.8333, 0.1667, 0.4278], ["Si", 1.0, 0.5, 0.3857], ["Si", 0.1667, 0.8333, 0.3857], ["Si", 0.0, 0.0, 0.3857], ["Si", 0.1667, 0.3333, 0.3857], ["Si", 0.3333, 0.6667, 0.3857], ["Si", 0.3333, 0.1667, 0.3857], ["Si", 0.5, 0.5, 0.3857], ["Si", 0.6667, 0.8333, 0.3857], ["Si", 0.5, 1.0, 0.3857], ["Si", 0.6667, 0.3333, 0.3857], ["Si", 0.8333, 0.6667, 0.3857], ["Si", 0.8333, 0.1667, 0.3857], ["C", 0.1667, 0.6667, 0.3717], ["C", 0.3333, 0.0, 0.3717], ["C", 0.1667, 0.1667, 0.3717], ["C", 0.3333, 0.5, 0.3717], ["C", 0.5, 0.8333, 0.3717], ["C", 0.5, 0.3333, 0.3717], ["C", 0.6667, 0.6667, 0.3717], ["C", 0.8333, 0.0, 0.3717], ["C", 0.6667, 0.1667, 0.3717], ["C", 0.8333, 0.5, 0.3717], ["C", 0.0, 0.8333, 0.3717], ["C", 0.0, 0.3333, 0.3717], ["H", 0.1667, 0.6667, 0.3478], ["H", 0.3333, 0.0, 0.3478], ["H", 0.1667, 0.1667, 0.3478], ["H", 0.3333, 0.5, 0.3478], ["H", 0.5, 0.8333, 0.3478], ["H", 0.5, 0.3333, 0.3478], ["H", 0.6667, 0.6667, 0.3478], ["H", 0.8333, 0.0, 0.3478], ["H", 0.6667, 0.1667, 0.3478], ["H", 0.8333, 0.5, 0.3478], ["H", 0.0, 0.8333, 0.3478], ["H", 0.0, 0.3333, 0.3478], ["Si", 0.0027, 0.4986, 0.9989], ["Si", 0.1757, 0.8367, 0.0007], ["Si", 0.0037, 0.0035, 0.9991], ["Si", 0.1657, 0.332, 0.9996], ["Si", 0.3358, 0.6684, 0.0074], ["Si", 0.3352, 0.1665, 0.0001], ["Si", 0.5063, 0.5017, 0.9985], ["Si", 0.6689, 0.8339, 0.9977], ["Si", 0.5063, 0.0114, 0.9986], ["Si", 0.6708, 0.3354, 0.9993], ["Si", 0.8399, 0.6752, 0.9962], ["Si", 0.8358, 0.1703, 0.9992], ["C", 0.1676, 0.6659, 0.0147], ["C", 0.3385, 0.0028, 0.0147], ["C", 0.1692, 0.1688, 0.0142], ["C", 0.3368, 0.5005, 0.0129], ["C", 0.5031, 0.8382, 0.0123], ["C", 0.5026, 0.3349, 0.0133], ["C", 0.6719, 0.6695, 0.0128], ["C", 0.8339, 0.0005, 0.0125], ["C", 0.6714, 0.1707, 0.0145], ["C", 0.8379, 0.5065, 0.0116], ["C", 0.0049, 0.8356, 0.0126], ["C", 0.0022, 0.3347, 0.0147], ["Si", 0.1659, 0.666, 0.0569], ["Si", 0.3345, 0.0011, 0.0561], ["Si", 0.1665, 0.1666, 0.0559], ["Si", 0.3338, 0.4992, 0.0563], ["Si", 0.5014, 0.8352, 0.0561], ["Si", 0.5008, 0.3336, 0.0555], ["Si", 0.6688, 0.6673, 0.0552], ["Si", 0.8336, 0.0, 0.0551], ["Si", 0.6675, 0.1678, 0.0559], ["Si", 0.8338, 0.5014, 0.0549], ["Si", 0.0, 0.8334, 0.0553], ["Si", 0.9996, 0.3329, 0.0559], ["C", 0.1667, 0.5, 0.0699], ["C", 0.3333, 0.8333, 0.0699], ["C", 0.1667, 1.0, 0.0699], ["C", 0.3333, 0.3333, 0.0699], ["C", 0.5, 0.6667, 0.0699], ["C", 0.5, 0.1667, 0.0699], ["C", 0.6667, 0.5, 0.0699], ["C", 0.8333, 0.8333, 0.0699], ["C", 0.6667, 1.0, 0.0699], ["C", 0.8333, 0.3333, 0.0699], ["C", 0.0, 0.6667, 0.0699], ["C", 0.0, 0.1667, 0.0699], ["Si", 0.1667, 0.5, 0.1121], ["Si", 0.3333, 0.8333, 0.1121], ["Si", 0.1667, 1.0, 0.1121], ["Si", 0.3333, 0.3333, 0.1121], ["Si", 0.5, 0.6667, 0.1121], ["Si", 0.5, 0.1667, 0.1121], ["Si", 0.6667, 0.5, 0.1121], ["Si", 0.8333, 0.8333, 0.1121], ["Si", 0.6667, 1.0, 0.1121], ["Si", 0.8333, 0.3333, 0.1121], ["Si", 0.0, 0.6667, 0.1121], ["Si", 0.0, 0.1667, 0.1121], ["C", 0.1667, 0.6667, 0.1261], ["C", 0.3333, 0.0, 0.1261], ["C", 0.1667, 0.1667, 0.1261], ["C", 0.3333, 0.5, 0.1261], ["C", 0.5, 0.8333, 0.1261], ["C", 0.5, 0.3333, 0.1261], ["C", 0.6667, 0.6667, 0.1261], ["C", 0.8333, 0.0, 0.1261], ["C", 0.6667, 0.1667, 0.1261], ["C", 0.8333, 0.5, 0.1261], ["C", 0.0, 0.8333, 0.1261], ["C", 0.0, 0.3333, 0.1261], ["Si", 0.1667, 0.6667, 0.1681], ["Si", 0.3333, 0.0, 0.1681], ["Si", 0.1667, 0.1667, 0.1681], ["Si", 0.3333, 0.5, 0.1681], ["Si", 0.5, 0.8333, 0.1681], ["Si", 0.5, 0.3333, 0.1681], ["Si", 0.6667, 0.6667, 0.1681], ["Si", 0.8333, 0.0, 0.1681], ["Si", 0.6667, 0.1667, 0.1681], ["Si", 0.8333, 0.5, 0.1681], ["Si", 0.0, 0.8333, 0.1681], ["Si", 0.0, 0.3333, 0.1681], ["C", 1.0, 0.5, 0.182], ["C", 0.1667, 0.8333, 0.182], ["C", 0.0, 0.0, 0.182], ["C", 0.1667, 0.3333, 0.182], ["C", 0.3333, 0.6667, 0.182], ["C", 0.3333, 0.1667, 0.182], ["C", 0.5, 0.5, 0.182], ["C", 0.6667, 0.8333, 0.182], ["C", 0.5, 1.0, 0.182], ["C", 0.6667, 0.3333, 0.182], ["C", 0.8333, 0.6667, 0.182], ["C", 0.8333, 0.1667, 0.182], ["Si", 1.0, 0.5, 0.2241], ["Si", 0.1667, 0.8333, 0.2241], ["Si", 0.0, 0.0, 0.2241], ["Si", 0.1667, 0.3333, 0.2241], ["Si", 0.3333, 0.6667, 0.2241], ["Si", 0.3333, 0.1667, 0.2241], ["Si", 0.5, 0.5, 0.2241], ["Si", 0.6667, 0.8333, 0.2241], ["Si", 0.5, 1.0, 0.2241], ["Si", 0.6667, 0.3333, 0.2241], ["Si", 0.8333, 0.6667, 0.2241], ["Si", 0.8333, 0.1667, 0.2241], ["C", 0.1667, 0.6667, 0.2381], ["C", 0.3333, 0.0, 0.2381], ["C", 0.1667, 0.1667, 0.2381], ["C", 0.3333, 0.5, 0.2381], ["C", 0.5, 0.8333, 0.2381], ["C", 0.5, 0.3333, 0.2381], ["C", 0.6667, 0.6667, 0.2381], ["C", 0.8333, 0.0, 0.2381], ["C", 0.6667, 0.1667, 0.2381], ["C", 0.8333, 0.5, 0.2381], ["C", 0.0, 0.8333, 0.2381], ["C", 0.0, 0.3333, 0.2381], ["H", 0.1667, 0.6667, 0.262], ["H", 0.3333, 0.0, 0.262], ["H", 0.1667, 0.1667, 0.262], ["H", 0.3333, 0.5, 0.262], ["H", 0.5, 0.8333, 0.262], ["H", 0.5, 0.3333, 0.262], ["H", 0.6667, 0.6667, 0.262], ["H", 0.8333, 0.0, 0.262], ["H", 0.6667, 0.1667, 0.262], ["H", 0.8333, 0.5, 0.262], ["H", 0.0, 0.8333, 0.262], ["H", 0.0, 0.3333, 0.262], ["O", 0.7673, 0.7322, 0.7064], ["Al", 0.6168, 0.259, 0.6785], ["O", 0.6661, 0.9138, 0.8613], ["O", 0.1194, 0.1977, 0.8623], ["O", 0.8464, 0.1884, 0.9632], ["Ti", 0.0989, 0.9327, 0.8113], ["Al", 0.8029, 0.1615, 0.7254], ["O", 0.1867, 0.4626, 0.7534], ["O", 0.0626, 0.3201, 0.8063], ["O", 0.014, 0.0056, 0.9631], ["Al", 0.1821, 0.3181, 0.8934], ["Al", 0.7408, 0.8264, 0.8799], ["Ti", 0.6067, 0.194, 0.9339], ["O", 0.0124, 0.9495, 0.7085], ["O", 0.7387, 0.8692, 0.797], ["Al", 0.5898, 0.6198, 0.7204], ["Al", 0.8594, 0.5526, 0.6685], ["O", 0.5032, 0.0097, 0.6468], ["Al", 0.173, 0.0816, 0.9428], ["O", 0.5749, 0.4652, 0.7403], ["Al", 0.6771, 0.327, 0.8182], ["O", 0.6606, 0.1342, 0.6966], ["O", 0.6626, 0.6682, 0.9057], ["O", 0.317, 0.6581, 0.6459], ["O", 0.5527, 0.1008, 0.8599], ["O", 0.1864, 0.8395, 0.6451], ["O", 0.1546, 0.3506, 0.647], ["O", 0.9325, 0.3166, 0.6976], ["O", 0.5193, 0.8723, 0.6997], ["O", 0.6751, 0.5653, 0.7961], ["Al", 0.3814, 0.967, 0.8738], ["O", 0.0152, 0.4919, 0.9631], ["O", 0.6847, 0.3471, 0.6446], ["O", 0.7277, 0.6958, 0.8524], ["O", 0.1552, 0.3285, 0.9635], ["O", 0.1979, 0.6822, 0.9121], ["O", 0.4131, 0.9669, 0.9112], ["Al", 0.0843, 0.1179, 0.7277], ["O", 0.6685, 0.1538, 0.8091], ["Al", 0.1306, 0.0421, 0.8809], ["Al", 0.5105, 0.4293, 0.7781], ["O", 0.5508, 0.2896, 0.789], ["O", 0.3061, 0.7406, 0.748], ["O", 0.8673, 0.5985, 0.7479], ["Al", 0.9027, 0.3116, 0.8828], ["O", 0.5211, 0.0349, 0.9631], ["Al", 0.0291, 0.459, 0.8184], ["O", 0.9276, 0.7581, 0.8054], ["O", 0.8654, 0.459, 0.8071], ["O", 0.7268, 0.4327, 0.6948], ["Al", 0.3316, 0.514, 0.6644], ["Al", 0.6138, 0.8621, 0.7723], ["O", 0.4349, 0.5761, 0.6986], ["Al", 0.937, 0.7799, 0.9185], ["Al", 0.9708, 0.771, 0.7238], ["Al", 0.2692, 0.8812, 0.7591], ["O", 0.8851, 0.6256, 0.8966], ["O", 0.0255, 0.4727, 0.8589], ["Al", 0.3295, 0.6146, 0.7746], ["O", 0.6449, 0.3919, 0.8542], ["Al", 0.4662, 0.0066, 0.7109], ["O", 0.2922, 0.5008, 0.8823], ["O", 0.4632, 0.4898, 0.6456], ["Al", 0.8612, 0.8908, 0.6813], ["Al", 0.1621, 0.7015, 0.6744], ["O", 0.8285, 0.0364, 0.6928], ["Al", 0.8542, 0.5961, 0.7861], ["Al", 0.682, 0.0641, 0.8437], ["Al", 0.6552, 0.9898, 0.6713], ["Al", 0.3141, 0.7859, 0.8165], ["Al", 0.7242, 0.5661, 0.8783], ["O", 0.8333, 0.6947, 0.9574], ["O", 0.6728, 0.3299, 0.9632], ["O", 0.6562, 0.8154, 0.9618], ["Ti", 0.2075, 0.6084, 0.8788], ["O", 0.7542, 0.2465, 0.9058], ["O", 0.1928, 0.8247, 0.9657], ["O", 0.2867, 0.8753, 0.6945], ["O", 0.9767, 0.1989, 0.7427], ["Ti", 0.1013, 0.3866, 0.7159], ["O", 0.0014, 0.5396, 0.6475], ["Al", 0.0048, 0.3344, 0.9483], ["O", 0.6739, 0.0298, 0.7544], ["O", 0.4553, 0.7872, 0.7965], ["O", 0.1352, 0.2498, 0.6971], ["O", 0.2076, 0.5772, 0.6959], ["O", 0.8275, 0.1635, 0.6457], ["O", 0.0988, 0.8535, 0.7531], ["O", 0.2678, 0.9066, 0.8], ["O", 0.3101, 0.1377, 0.6442], ["O", 0.9183, 0.9136, 0.8954], ["O", 0.1964, 0.1827, 0.9114], ["O", 0.5317, 0.2846, 0.9116], ["Al", 0.5129, 0.2359, 0.875], ["O", 0.4408, 0.144, 0.6913], ["Al", 0.6035, 0.1472, 0.7701], ["O", 0.5146, 0.5118, 0.9626], ["Al", 0.173, 0.3125, 0.7753], ["O", 0.3266, 0.1519, 0.9642], ["O", 0.6777, 0.857, 0.649], ["O", 0.7352, 0.2865, 0.7463], ["O", 0.0491, 0.0698, 0.8078], ["O", 0.0368, 0.335, 0.9089], ["Al", 0.0125, 0.1773, 0.8318], ["Al", 0.3878, 0.706, 0.7154], ["Al", 0.3251, 0.0066, 0.6647], ["O", 0.2133, 0.1958, 0.7557], ["O", 0.9994, 0.6767, 0.6935], ["O", 0.3266, 0.1015, 0.8698], ["O", 0.0927, 0.918, 0.8496], ["O", 0.8283, 0.6737, 0.6471], ["O", 0.4365, 0.0369, 0.749], ["Al", 0.7514, 0.7367, 0.8148], ["O", 0.9819, 0.0185, 0.6496], ["O", 0.132, 0.9163, 0.9182], ["Al", 0.6513, 0.6641, 0.9453], ["O", 0.3637, 0.4569, 0.7872], ["Al", 0.7257, 0.4361, 0.7331], ["Al", 0.2559, 0.8515, 0.9302], ["Al", 0.9832, 0.1929, 0.6688], ["O", 0.1901, 0.6077, 0.8053], ["O", 0.31, 0.7937, 0.8557], ["O", 0.5253, 0.7035, 0.7477], ["O", 0.8684, 0.1934, 0.8508]]}, "structure_after_r2scan": {"lattice_angstrom": [[9.228, 5.328, 0.0], [-9.228, 5.328, 0.0], [0.0, 0.0, 44.94]], "sites_fractional": [["Si", 0.9986, 0.5054, 0.6108], ["Si", 0.1676, 0.8323, 0.6087], ["Si", 0.9965, 0.9982, 0.6104], ["Si", 0.1661, 0.3355, 0.6097], ["Si", 0.3304, 0.6642, 0.6096], ["Si", 0.3283, 0.1619, 0.6097], ["Si", 0.4963, 0.4973, 0.6098], ["Si", 0.6636, 0.8325, 0.611], ["Si", 0.5009, 0.0005, 0.6102], ["Si", 0.6674, 0.3333, 0.6089], ["Si", 0.8293, 0.669, 0.6109], ["Si", 0.8342, 0.1678, 0.6097], ["C", 0.1652, 0.6658, 0.5955], ["C", 0.334, 0.9986, 0.5953], ["C", 0.1629, 0.1661, 0.5964], ["C", 0.3318, 0.4995, 0.5949], ["C", 0.4983, 0.8329, 0.5967], ["C", 0.4982, 0.3307, 0.5964], ["C", 0.6643, 0.667, 0.5966], ["C", 0.831, 0.9988, 0.596], ["C", 0.6669, 0.1662, 0.596], ["C", 0.8319, 0.5031, 0.5962], ["C", 0.9989, 0.8331, 0.5969], ["C", 0.999, 0.3371, 0.5968], ["Si", 0.1663, 0.666, 0.5537], ["Si", 0.3339, 0.9996, 0.5536], ["Si", 0.1657, 0.1665, 0.5541], ["Si", 0.3328, 0.4998, 0.5536], ["Si", 0.4997, 0.8332, 0.5542], ["Si", 0.4995, 0.3327, 0.5541], ["Si", 0.6663, 0.6669, 0.5542], ["Si", 0.8328, 0.9996, 0.554], ["Si", 0.6665, 0.1661, 0.5538], ["Si", 0.8333, 0.501, 0.554], ["Si", 0.9995, 0.8333, 0.5541], ["Si", 1.0, 0.3345, 0.5542], ["C", 0.1667, 0.5, 0.5399], ["C", 0.3333, 0.8333, 0.5399], ["C", 0.1667, 1.0, 0.5399], ["C", 0.3333, 0.3333, 0.5399], ["C", 0.5, 0.6667, 0.5399], ["C", 0.5, 0.1667, 0.5399], ["C", 0.6667, 0.5, 0.5399], ["C", 0.8333, 0.8333, 0.5399], ["C", 0.6667, 1.0, 0.5399], ["C", 0.8333, 0.3333, 0.5399], ["C", 0.0, 0.6667, 0.5399], ["C", 0.0, 0.1667, 0.5399], ["Si", 0.1667, 0.5, 0.4977], ["Si", 0.3333, 0.8333, 0.4977], ["Si", 0.1667, 1.0, 0.4977], ["Si", 0.3333, 0.3333, 0.4977], ["Si", 0.5, 0.6667, 0.4977], ["Si", 0.5, 0.1667, 0.4977], ["Si", 0.6667, 0.5, 0.4977], ["Si", 0.8333, 0.8333, 0.4977], ["Si", 0.6667, 1.0, 0.4977], ["Si", 0.8333, 0.3333, 0.4977], ["Si", 0.0, 0.6667, 0.4977], ["Si", 0.0, 0.1667, 0.4977], ["C", 0.1667, 0.6667, 0.4837], ["C", 0.3333, 0.0, 0.4837], ["C", 0.1667, 0.1667, 0.4837], ["C", 0.3333, 0.5, 0.4837], ["C", 0.5, 0.8333, 0.4837], ["C", 0.5, 0.3333, 0.4837], ["C", 0.6667, 0.6667, 0.4837], ["C", 0.8333, 0.0, 0.4837], ["C", 0.6667, 0.1667, 0.4837], ["C", 0.8333, 0.5, 0.4837], ["C", 0.0, 0.8333, 0.4837], ["C", 0.0, 0.3333, 0.4837], ["Si", 0.1667, 0.6667, 0.4417], ["Si", 0.3333, 0.0, 0.4417], ["Si", 0.1667, 0.1667, 0.4417], ["Si", 0.3333, 0.5, 0.4417], ["Si", 0.5, 0.8333, 0.4417], ["Si", 0.5, 0.3333, 0.4417], ["Si", 0.6667, 0.6667, 0.4417], ["Si", 0.8333, 0.0, 0.4417], ["Si", 0.6667, 0.1667, 0.4417], ["Si", 0.8333, 0.5, 0.4417], ["Si", 0.0, 0.8333, 0.4417], ["Si", 0.0, 0.3333, 0.4417], ["C", 1.0, 0.5, 0.4278], ["C", 0.1667, 0.8333, 0.4278], ["C", 0.0, 0.0, 0.4278], ["C", 0.1667, 0.3333, 0.4278], ["C", 0.3333, 0.6667, 0.4278], ["C", 0.3333, 0.1667, 0.4278], ["C", 0.5, 0.5, 0.4278], ["C", 0.6667, 0.8333, 0.4278], ["C", 0.5, 1.0, 0.4278], ["C", 0.6667, 0.3333, 0.4278], ["C", 0.8333, 0.6667, 0.4278], ["C", 0.8333, 0.1667, 0.4278], ["Si", 1.0, 0.5, 0.3857], ["Si", 0.1667, 0.8333, 0.3857], ["Si", 0.0, 0.0, 0.3857], ["Si", 0.1667, 0.3333, 0.3857], ["Si", 0.3333, 0.6667, 0.3857], ["Si", 0.3333, 0.1667, 0.3857], ["Si", 0.5, 0.5, 0.3857], ["Si", 0.6667, 0.8333, 0.3857], ["Si", 0.5, 1.0, 0.3857], ["Si", 0.6667, 0.3333, 0.3857], ["Si", 0.8333, 0.6667, 0.3857], ["Si", 0.8333, 0.1667, 0.3857], ["C", 0.1667, 0.6667, 0.3717], ["C", 0.3333, 0.0, 0.3717], ["C", 0.1667, 0.1667, 0.3717], ["C", 0.3333, 0.5, 0.3717], ["C", 0.5, 0.8333, 0.3717], ["C", 0.5, 0.3333, 0.3717], ["C", 0.6667, 0.6667, 0.3717], ["C", 0.8333, 0.0, 0.3717], ["C", 0.6667, 0.1667, 0.3717], ["C", 0.8333, 0.5, 0.3717], ["C", 0.0, 0.8333, 0.3717], ["C", 0.0, 0.3333, 0.3717], ["H", 0.1667, 0.6667, 0.3478], ["H", 0.3333, 0.0, 0.3478], ["H", 0.1667, 0.1667, 0.3478], ["H", 0.3333, 0.5, 0.3478], ["H", 0.5, 0.8333, 0.3478], ["H", 0.5, 0.3333, 0.3478], ["H", 0.6667, 0.6667, 0.3478], ["H", 0.8333, 0.0, 0.3478], ["H", 0.6667, 0.1667, 0.3478], ["H", 0.8333, 0.5, 0.3478], ["H", 0.0, 0.8333, 0.3478], ["H", 0.0, 0.3333, 0.3478], ["Si", 0.001, 0.4959, 0.9992], ["Si", 0.1734, 0.8329, 0.0011], ["Si", 0.0023, 0.0005, 0.9991], ["Si", 0.164, 0.3297, 0.9997], ["Si", 0.3343, 0.6665, 0.0074], ["Si", 0.3317, 0.1629, 1.0], ["Si", 0.5022, 0.4985, 0.9991], ["Si", 0.6665, 0.8316, 0.9979], ["Si", 0.5048, 0.0097, 0.9987], ["Si", 0.6698, 0.3357, 0.0003], ["Si", 0.8366, 0.6715, 0.9966], ["Si", 0.8337, 0.1685, 0.9994], ["C", 0.166, 0.6632, 0.0149], ["C", 0.3365, 0.0, 0.0146], ["C", 0.1672, 0.1666, 0.0142], ["C", 0.3345, 0.4985, 0.0133], ["C", 0.5018, 0.837, 0.0124], ["C", 0.4999, 0.3321, 0.0133], ["C", 0.6694, 0.6671, 0.013], ["C", 0.8326, 0.9989, 0.0123], ["C", 0.6697, 0.1696, 0.0145], ["C", 0.8372, 0.5053, 0.0122], ["C", 0.0028, 0.8326, 0.0127], ["C", 0.0003, 0.3321, 0.0148], ["Si", 0.1657, 0.6655, 0.057], ["Si", 0.3343, 0.0006, 0.056], ["Si", 0.1661, 0.1662, 0.0558], ["Si", 0.3332, 0.4989, 0.0565], ["Si", 0.5009, 0.8349, 0.0561], ["Si", 0.5, 0.3329, 0.0555], ["Si", 0.6684, 0.6668, 0.0552], ["Si", 0.8335, 0.9998, 0.055], ["Si", 0.6671, 0.1674, 0.0559], ["Si", 0.834, 0.5014, 0.0551], ["Si", 0.9998, 0.8329, 0.0553], ["Si", 0.9993, 0.3324, 0.056], ["C", 0.1667, 0.5, 0.0699], ["C", 0.3333, 0.8333, 0.0699], ["C", 0.1667, 1.0, 0.0699], ["C", 0.3333, 0.3333, 0.0699], ["C", 0.5, 0.6667, 0.0699], ["C", 0.5, 0.1667, 0.0699], ["C", 0.6667, 0.5, 0.0699], ["C", 0.8333, 0.8333, 0.0699], ["C", 0.6667, 1.0, 0.0699], ["C", 0.8333, 0.3333, 0.0699], ["C", 0.0, 0.6667, 0.0699], ["C", 0.0, 0.1667, 0.0699], ["Si", 0.1667, 0.5, 0.1121], ["Si", 0.3333, 0.8333, 0.1121], ["Si", 0.1667, 1.0, 0.1121], ["Si", 0.3333, 0.3333, 0.1121], ["Si", 0.5, 0.6667, 0.1121], ["Si", 0.5, 0.1667, 0.1121], ["Si", 0.6667, 0.5, 0.1121], ["Si", 0.8333, 0.8333, 0.1121], ["Si", 0.6667, 1.0, 0.1121], ["Si", 0.8333, 0.3333, 0.1121], ["Si", 0.0, 0.6667, 0.1121], ["Si", 0.0, 0.1667, 0.1121], ["C", 0.1667, 0.6667, 0.1261], ["C", 0.3333, 0.0, 0.1261], ["C", 0.1667, 0.1667, 0.1261], ["C", 0.3333, 0.5, 0.1261], ["C", 0.5, 0.8333, 0.1261], ["C", 0.5, 0.3333, 0.1261], ["C", 0.6667, 0.6667, 0.1261], ["C", 0.8333, 0.0, 0.1261], ["C", 0.6667, 0.1667, 0.1261], ["C", 0.8333, 0.5, 0.1261], ["C", 0.0, 0.8333, 0.1261], ["C", 0.0, 0.3333, 0.1261], ["Si", 0.1667, 0.6667, 0.1681], ["Si", 0.3333, 0.0, 0.1681], ["Si", 0.1667, 0.1667, 0.1681], ["Si", 0.3333, 0.5, 0.1681], ["Si", 0.5, 0.8333, 0.1681], ["Si", 0.5, 0.3333, 0.1681], ["Si", 0.6667, 0.6667, 0.1681], ["Si", 0.8333, 0.0, 0.1681], ["Si", 0.6667, 0.1667, 0.1681], ["Si", 0.8333, 0.5, 0.1681], ["Si", 0.0, 0.8333, 0.1681], ["Si", 0.0, 0.3333, 0.1681], ["C", 1.0, 0.5, 0.182], ["C", 0.1667, 0.8333, 0.182], ["C", 0.0, 0.0, 0.182], ["C", 0.1667, 0.3333, 0.182], ["C", 0.3333, 0.6667, 0.182], ["C", 0.3333, 0.1667, 0.182], ["C", 0.5, 0.5, 0.182], ["C", 0.6667, 0.8333, 0.182], ["C", 0.5, 1.0, 0.182], ["C", 0.6667, 0.3333, 0.182], ["C", 0.8333, 0.6667, 0.182], ["C", 0.8333, 0.1667, 0.182], ["Si", 1.0, 0.5, 0.2241], ["Si", 0.1667, 0.8333, 0.2241], ["Si", 0.0, 0.0, 0.2241], ["Si", 0.1667, 0.3333, 0.2241], ["Si", 0.3333, 0.6667, 0.2241], ["Si", 0.3333, 0.1667, 0.2241], ["Si", 0.5, 0.5, 0.2241], ["Si", 0.6667, 0.8333, 0.2241], ["Si", 0.5, 1.0, 0.2241], ["Si", 0.6667, 0.3333, 0.2241], ["Si", 0.8333, 0.6667, 0.2241], ["Si", 0.8333, 0.1667, 0.2241], ["C", 0.1667, 0.6667, 0.2381], ["C", 0.3333, 0.0, 0.2381], ["C", 0.1667, 0.1667, 0.2381], ["C", 0.3333, 0.5, 0.2381], ["C", 0.5, 0.8333, 0.2381], ["C", 0.5, 0.3333, 0.2381], ["C", 0.6667, 0.6667, 0.2381], ["C", 0.8333, 0.0, 0.2381], ["C", 0.6667, 0.1667, 0.2381], ["C", 0.8333, 0.5, 0.2381], ["C", 0.0, 0.8333, 0.2381], ["C", 0.0, 0.3333, 0.2381], ["H", 0.1667, 0.6667, 0.262], ["H", 0.3333, 0.0, 0.262], ["H", 0.1667, 0.1667, 0.262], ["H", 0.3333, 0.5, 0.262], ["H", 0.5, 0.8333, 0.262], ["H", 0.5, 0.3333, 0.262], ["H", 0.6667, 0.6667, 0.262], ["H", 0.8333, 0.0, 0.262], ["H", 0.6667, 0.1667, 0.262], ["H", 0.8333, 0.5, 0.262], ["H", 0.0, 0.8333, 0.262], ["H", 0.0, 0.3333, 0.262], ["O", 0.7384, 0.6942, 0.7067], ["Al", 0.6157, 0.2311, 0.6779], ["O", 0.6645, 0.8892, 0.8568], ["O", 0.1077, 0.1639, 0.8621], ["O", 0.84, 0.1882, 0.9631], ["Ti", 0.0722, 0.891, 0.8109], ["Al", 0.7796, 0.1547, 0.7341], ["O", 0.1639, 0.4309, 0.7518], ["O", 0.0433, 0.2828, 0.8061], ["O", 0.0108, 0.9957, 0.9632], ["Al", 0.1712, 0.282, 0.8939], ["Al", 0.7275, 0.7985, 0.8779], ["Ti", 0.6267, 0.1999, 0.9372], ["O", 0.9874, 0.9141, 0.7081], ["O", 0.709, 0.794, 0.791], ["Al", 0.5612, 0.5845, 0.7207], ["Al", 0.8383, 0.5281, 0.6682], ["O", 0.5071, 0.0074, 0.6479], ["Al", 0.1664, 0.0461, 0.943], ["O", 0.5501, 0.434, 0.7414], ["Al", 0.6462, 0.3131, 0.8178], ["O", 0.6564, 0.1079, 0.6995], ["O", 0.6511, 0.6528, 0.9065], ["O", 0.3183, 0.6468, 0.6459], ["O", 0.544, 0.0628, 0.8667], ["O", 0.1827, 0.832, 0.6454], ["O", 0.1688, 0.3423, 0.6466], ["O", 0.9011, 0.3285, 0.7129], ["O", 0.4964, 0.8447, 0.7007], ["O", 0.6538, 0.497, 0.7992], ["Al", 0.3682, 0.9229, 0.8763], ["O", 0.0119, 0.4872, 0.9634], ["O", 0.6905, 0.3421, 0.6454], ["O", 0.7004, 0.6539, 0.8526], ["O", 0.1523, 0.3275, 0.9639], ["O", 0.151, 0.6177, 0.9125], ["O", 0.3761, 0.882, 0.9122], ["Al", 0.0457, 0.0829, 0.7271], ["O", 0.6356, 0.1299, 0.8128], ["Al", 0.1159, 0.0052, 0.8807], ["Al", 0.4745, 0.3814, 0.778], ["O", 0.4966, 0.2355, 0.7914], ["O", 0.2796, 0.7078, 0.7485], ["O", 0.8435, 0.5654, 0.7483], ["Al", 0.9005, 0.2911, 0.8828], ["O", 0.5264, 0.0381, 0.9629], ["Al", 0.0109, 0.4215, 0.8187], ["O", 0.9041, 0.7098, 0.8077], ["O", 0.8468, 0.4184, 0.808], ["O", 0.7081, 0.4053, 0.6954], ["Al", 0.3342, 0.4995, 0.6618], ["Al", 0.5883, 0.8241, 0.7724], ["O", 0.4062, 0.5427, 0.6987], ["Al", 0.9121, 0.7483, 0.9177], ["Al", 0.9438, 0.7397, 0.7249], ["Al", 0.2408, 0.846, 0.7591], ["O", 0.8579, 0.589, 0.8978], ["O", 0.0219, 0.4458, 0.8588], ["Al", 0.3067, 0.5792, 0.7745], ["O", 0.6147, 0.356, 0.8564], ["Al", 0.4493, 0.9832, 0.7121], ["O", 0.2837, 0.4652, 0.883], ["O", 0.4782, 0.4914, 0.6453], ["Al", 0.8373, 0.8397, 0.6785], ["Al", 0.1416, 0.6898, 0.6751], ["O", 0.8136, 0.9929, 0.6892], ["Al", 0.8442, 0.5562, 0.7864], ["Al", 0.6699, 0.0457, 0.8448], ["Al", 0.6394, 0.9556, 0.6743], ["Al", 0.2918, 0.7492, 0.8163], ["Al", 0.6971, 0.5296, 0.8797], ["O", 0.8235, 0.6851, 0.9576], ["O", 0.6793, 0.3418, 0.9641], ["O", 0.6509, 0.8114, 0.962], ["Ti", 0.2003, 0.5743, 0.8792], ["O", 0.7596, 0.2462, 0.9064], ["O", 0.1895, 0.8184, 0.966], ["O", 0.2689, 0.8615, 0.6954], ["O", 0.944, 0.1566, 0.7463], ["Ti", 0.0803, 0.3791, 0.7145], ["O", 0.9948, 0.5334, 0.6477], ["Al", 0.0031, 0.3301, 0.9479], ["O", 0.6461, 0.0018, 0.7592], ["O", 0.4336, 0.7502, 0.7968], ["O", 0.087, 0.2181, 0.697], ["O", 0.1851, 0.5657, 0.6961], ["O", 0.8418, 0.1663, 0.6462], ["O", 0.0683, 0.8168, 0.755], ["O", 0.2444, 0.8687, 0.7999], ["O", 0.3124, 0.1334, 0.6449], ["O", 0.9052, 0.884, 0.8932], ["O", 0.1822, 0.1437, 0.9113], ["O", 0.519, 0.2506, 0.9142], ["Al", 0.4969, 0.1956, 0.8779], ["O", 0.44, 0.1272, 0.6922], ["Al", 0.56, 0.11, 0.7744], ["O", 0.5061, 0.506, 0.9631], ["Al", 0.1352, 0.2723, 0.7725], ["O", 0.3181, 0.1421, 0.9645], ["O", 0.6641, 0.8374, 0.6479], ["O", 0.6929, 0.2549, 0.7514], ["O", 0.0114, 0.0204, 0.8087], ["O", 0.0291, 0.3039, 0.9092], ["Al", 0.9963, 0.1424, 0.8323], ["Al", 0.3636, 0.6766, 0.7159], ["Al", 0.3172, 0.997, 0.6655], ["O", 0.1841, 0.1608, 0.7537], ["O", 0.9763, 0.6543, 0.6938], ["O", 0.3125, 0.0568, 0.8728], ["O", 0.0811, 0.8838, 0.8491], ["O", 0.8243, 0.6721, 0.6484], ["O", 0.4076, 0.0029, 0.7498], ["Al", 0.7243, 0.6809, 0.8145], ["O", 0.9797, 0.9925, 0.6476], ["O", 0.1078, 0.8747, 0.9182], ["Al", 0.6414, 0.6578, 0.9461], ["O", 0.3376, 0.4228, 0.7861], ["Al", 0.7003, 0.4051, 0.7335], ["Al", 0.2139, 0.7899, 0.9297], ["Al", 0.9651, 0.1342, 0.6668], ["O", 0.1677, 0.5714, 0.8045], ["O", 0.2957, 0.756, 0.8555], ["O", 0.4934, 0.6698, 0.7467], ["O", 0.8582, 0.1706, 0.8513]]}, "definitions": "The barrier for holes is the channel's valence edge less the insulator's, and that for electrons is the insulator's conduction edge less the channel's. By our own rule, the glass's valence edge passes over one filled level for every 20 anions, which in oxides usually puts it 0.2 to 0.7 eV under the highest, and with nitrogen can put it further. Its conduction edge passes over up to as many empty levels that are spread over fewer than ten atoms.", "run_times": ["r²SCAN and HSE06 on the channel's crystal (8 atoms): 8 s on 16 vCPUs (Intel Xeon).", "melt, quench and vibrations of the glass with PET-MAD, 6 runs (125 atoms): 1,057 to 2,979 s each on 4 vCPUs (AMD EPYC, Intel Xeon).", "r²SCAN relaxation of the glass in the DFT code, 6 runs (125 atoms): 115 to 722 s each on 16 vCPUs (AMD EPYC, Intel Xeon).", "levels of the glass in the DFT code, once with HSE06 and twice with dielectric-dependent PBE0, 6 runs (125 atoms): 191 to 329 s each on 16 vCPUs (AMD EPYC).", "melt and quench of the insulator on the channel with PET-MAD, 10 runs (292 atoms): 1,363 to 2,437 s each on 16 vCPUs (AMD EPYC).", "r²SCAN relaxation of the stack in the DFT code, 10 runs (388 atoms): 156 to 417 s each on 16 vCPUs (AMD EPYC, Intel Xeon)."]}